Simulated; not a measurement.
{"material": "amorphous SiO₂/largely crystalline HfO₂ with an oxide layer of 75% Y and 25% Gd", "family": "dipole layers between amorphous silica and largely crystalline hafnia", "design": {"dopant": "Y", "codopant": "Gd", "share": 25}, "added_cations_1e14_per_cm2": {"Gd": 1.81, "Y": 5.44}, "method": "Learned potentials made this structure. NEP89 quenched the two films, and PET-MAD relaxed them, and then, with every mass set to 25 u, melted the middle of the stack at 5000 K, held it at 3200 K for 4.5 ps, cooled it to 1400 K in 9 ps and then to 100 K, and relaxed it. r²SCAN in VASP at 420 eV (PAW, Γ point, dipole correction) then relaxed it for up to 12 steps, towards 0.12 eV/Å. Atoms tagged 0 stayed where the potentials put them, and those tagged 2 moved as one body. A threshold shift is the vacuum step of a blank, which is the same stack with a layer of HfO₂, less this stack's. The learned potential is poor for open 4f shells, so it melted Y in place of Gd, and only the DFT relaxation tells the two apart. There Gd is trivalent, with its 4f electrons held in the core, so their levels are left out of the gap. Our DFT code has no PAW file of Eu, Gd or Yb with 4f in the core, so VASP calculated these cells. The undoped ones are our DFT code's.", "check_against_measurements": "This method missed its check: for six elements, differences between mean shifts were 0.32 V off, where 0.25 was allowed and predicting no change gives 0.44. That supports a large change's direction, and not its size. The other quantities are unchecked. Measured with Gd alone, in other stacks: about −0.35 V from a cap of unknown dose, though +0.11 V without the gate's silicon overlayer (Caraveo-Frescas et al., Applied Physics Letters, 2012). Measured with Y alone, in other stacks: −0.14 V for 0.1 nm of its oxide, and −0.22 V for 0.7 nm (Zheng et al., IEEE Transactions on Electron Devices, 2022).", "limits": "There is no silicon channel, gate metal or fixed charge, and the layer was put at the interface by hand. The potentials have no explicit long-range electrostatics. PET-MAD's energies favour large dipoles more than r²SCAN's do, so it probably exaggerates differences between layers. The slab's free faces can set its gap. The melt's height is fixed by an assumed volume for each oxide, which the added thickness mostly repeats.", "note": "This is one small glass. Its step scatters from glass to glass by 0.6 to 1.2 V, depending on the layer, so only the mean of many is a prediction. A state's shares are of its weight inside VASP's PAW spheres, and another division would give other shares.", "zero_of_the_shifts": "The blank only adds HfO₂ to HfO₂, which should shift nothing, yet its vacuum step lies 0.26 ± 0.05 V from that of the stack with no layer, for an unknown cause. So the zero of these shifts is unsure by about that much, and those from the blank were mostly more negative than the measured ones.", "threshold_shift_of_all_cells_V": {"mean": -0.417, "standard_error": 0.066, "cells": 128, "mean_from_the_stack_with_no_layer": -0.152}, "r2SCAN": {"vacuum_step_hafnia_less_silica_eV": -2.588, "slab_gap_eV": 3.601, "highest_filled_state_shares": {"O": 0.92, "Si": 0.0, "Hf": 0.02, "Y": 0.05, "Gd": 0.0}, "lowest_empty_state_shares": {"O": 0.14, "Si": 0.0, "Hf": 0.86, "Y": 0.0, "Gd": 0.0}, "threshold_shift_V": 1.16, "largest_force_left_eV_per_angstrom": 0.116, "dopants": {"Gd": {"effective_coordination_number": 5.54, "oxygen_bond_angstrom": 2.309, "share_of_its_oxygens_on_Si": 0.33, "share_of_its_oxygens_on_Hf": 0.67}, "Y": {"effective_coordination_number": 5.21, "oxygen_bond_angstrom": 2.247, "share_of_its_oxygens_on_Si": 0.4, "share_of_its_oxygens_on_Hf": 0.56}}, "Si_O_Si_bridges": 42, "oxygens_on_one_Si": 12, "O_O_bonds": 0}, "structure_from_the_learned_potentials": {"cell_angstrom": [10.5, 10.5, 29.0], "elements": "O Si Si Si O O O Si O O O Si Si O Si O Si Si Si O Si O O Si O O O Si Si O O O O O Si O O Si O O Si O O O O Si O O Si O O O O Si O Si O O O Si Si O O Si O O O O O O O O O O O O O O O Hf O O O Hf O O O Hf O O Hf O Hf O O O O Hf O O O Hf O O Hf O O Hf Hf Hf O O O Hf O Hf O O O O O Hf Hf Hf Hf O O O Hf Hf O O Hf O O O Hf Hf Hf O Hf O O O O Y Y Gd Gd Y O Y O O O O O O Y O O O Y O", "tags": "00111100000110111001000110100110001110100111110011010100111110001101111012212111111212121221211121122221122121122121221212122111122212221121222111111111111111111111", "positions_angstrom": [[3.377, 3.662, 5.92], [4.443, 4.417, 6.904], [7.192, 6.625, 9.108], [4.497, 9.704, 14.91], [10.241, 5.559, 14.084], [2.228, 6.07, 11.285], [4.053, 10.207, 8.369], [3.452, 9.07, 7.366], [10.32, 10.194, 5.734], [0.429, 7.787, 7.017], [9.6, 4.135, 7.231], [4.098, 8.638, 11.905], [4.965, 0.206, 9.63], [0.727, 4.237, 5.276], [8.714, 0.72, 12.376], [4.556, 9.814, 10.925], [1.41, 7.477, 11.357], [1.226, 7.245, 8.365], [0.24, 4.218, 8.35], [3.654, 5.512, 13.437], [5.361, 7.169, 6.848], [0.87, 9.965, 8.188], [9.397, 2.346, 5.243], [10.405, 7.113, 13.964], [0.637, 1.152, 10.157], [4.699, 8.564, 6.462], [8.65, 2.071, 11.449], [9.644, 3.925, 5.644], [10.428, 0.563, 8.864], [4.587, 7.124, 11.551], [9.066, 10.329, 9.237], [4.219, 6.012, 6.781], [7.773, 5.666, 7.876], [6.551, 6.678, 5.856], [1.559, 2.049, 11.183], [7.573, 0.58, 13.535], [10.022, 3.709, 9.688], [0.819, 9.331, 6.688], [8.872, 4.711, 11.794], [2.749, 7.837, 8.203], [1.814, 3.294, 6.123], [8.015, 7.965, 9.587], [2.407, 1.243, 12.233], [4.821, 9.018, 13.374], [7.689, 7.11, 12.511], [3.739, 5.699, 11.847], [6.019, 4.172, 6.511], [0.948, 5.666, 8.461], [7.874, 9.549, 9.921], [6.514, 10.272, 9.396], [9.992, 1.498, 7.61], [0.208, 7.552, 12.43], [1.41, 1.772, 5.712], [3.991, 3.28, 9.886], [2.364, 9.515, 6.238], [7.235, 5.285, 6.366], [6.7, 4.845, 13.215], [4.806, 1.827, 9.869], [0.818, 7.777, 9.876], [9.6, 3.407, 11.239], [7.514, 5.601, 12.004], [4.112, 3.984, 8.428], [5.928, 7.349, 8.376], [10.37, 1.303, 6.029], [6.952, 5.708, 10.425], [0.509, 3.058, 11.971], [1.483, 3.366, 7.721], [8.093, 9.856, 11.532], [2.475, 8.599, 11.971], [8.376, 3.04, 15.146], [4.364, 4.43, 11.008], [8.346, 4.826, 5.25], [10.253, 4.31, 17.878], [3.342, 5.324, 21.94], [10.34, 0.073, 21.937], [8.594, 1.457, 20.127], [6.84, 7.851, 21.75], [5.998, 9.918, 15.531], [3.246, 1.642, 17.764], [3.494, 7.987, 19.582], [5.085, 6.641, 20.119], [1.617, 1.417, 19.988], [5.323, 9.069, 19.298], [10.342, 3.85, 23.325], [1.073, 10.163, 16.211], [8.59, 2.556, 23.697], [6.801, 6.682, 18.111], [1.591, 1.187, 22.219], [5.026, 1.415, 19.94], [5.09, 7.809, 23.705], [3.342, 3.849, 23.322], [9.215, 8.112, 14.63], [5.093, 1.186, 22.219], [10.134, 7.093, 17.786], [2.893, 9.626, 18.647], [5.141, 3.955, 19.833], [3.34, 2.598, 21.736], [6.806, 4.4, 15.154], [6.799, 4.06, 17.916], [1.595, 4.996, 23.756], [3.341, 0.071, 21.934], [8.591, 6.442, 22.237], [1.59, 2.556, 23.69], [8.289, 5.42, 16.147], [10.175, 7.949, 19.652], [8.591, 10.253, 23.753], [10.342, 5.326, 21.944], [6.814, 7.84, 19.691], [10.34, 9.106, 23.332], [1.554, 0.492, 18.004], [1.552, 7.085, 19.962], [5.091, 2.555, 23.691], [10.334, 2.601, 21.738], [8.455, 5.348, 18.099], [5.092, 4.995, 23.755], [10.26, 8.682, 16.345], [10.332, 7.853, 21.75], [8.588, 7.81, 23.712], [1.46, 2.458, 15.252], [6.84, 2.599, 21.737], [8.649, 6.62, 20.045], [8.59, 1.189, 22.222], [6.8, 2.755, 19.557], [5.093, 6.438, 22.233], [6.842, 3.848, 23.325], [0.107, 9.565, 18.551], [8.359, 9.149, 19.592], [8.531, 3.938, 19.729], [8.774, 0.268, 18.467], [3.341, 9.104, 23.328], [6.843, 5.324, 21.942], [1.592, 10.251, 23.75], [10.34, 2.976, 19.612], [5.09, 10.251, 23.751], [1.588, 7.81, 23.704], [8.593, 4.997, 23.757], [5.129, 5.337, 18.206], [3.368, 2.815, 19.603], [6.841, 9.104, 23.331], [1.6, 3.987, 19.817], [1.591, 6.439, 22.233], [6.842, 0.071, 21.937], [3.339, 7.849, 21.748], [8.722, 10.026, 16.581], [5.058, 5.301, 16.108], [1.646, 5.459, 18.162], [10.371, 4.012, 15.485], [3.25, 6.568, 15.275], [4.901, 0.147, 17.948], [7.327, 8.832, 13.591], [3.823, 8.576, 15.812], [7.311, 1.258, 15.568], [10.11, 0.409, 13.063], [5.666, 2.726, 15.499], [2.452, 2.945, 10.179], [1.965, 5.008, 16.07], [1.074, 7.647, 15.036], [3.485, 4.095, 17.994], [3.452, 3.141, 15.883], [3.662, 0.572, 14.932], [3.516, 6.76, 18.031], [6.972, 1.205, 18.013], [1.523, 0.664, 14.094], [10.276, 1.627, 18.072]]}, "structure_after_r2SCAN": {"cell_angstrom": [10.5, 10.5, 29.0], "elements": "O Si Si Si O O O Si O O O Si Si O Si O Si Si Si O Si O O Si O O O Si Si O O O O O Si O O Si O O Si O O O O Si O O Si O O O O Si O Si O O O Si Si O O Si O O O O O O O O O O O O O O O Hf O O O Hf O O O Hf O O Hf O Hf O O O O Hf O O O Hf O O Hf O O Hf Hf Hf O O O Hf O Hf O O O O O Hf Hf Hf Hf O O O Hf Hf O O Hf O O O Hf Hf Hf O Hf O O O O Y Y Gd Gd Y O Y O O O O O O Y O O O Y O", "tags": "00111100000110111001000110100110001110100111110011010100111110001101111012212111111212121221211121122221122121122121221212122111122212221121222111111111111111111111", "positions_angstrom": [[3.377, 3.662, 5.92], [4.443, 4.417, 6.904], [7.184, 6.61, 9.083], [4.437, 9.632, 14.78], [10.176, 5.434, 13.918], [2.21, 6.054, 11.187], [4.053, 10.207, 8.369], [3.452, 9.07, 7.366], [10.32, 10.194, 5.734], [0.429, 7.787, 7.017], [9.6, 4.135, 7.231], [4.072, 8.6, 11.806], [4.976, 0.203, 9.606], [0.727, 4.237, 5.276], [8.627, 0.652, 12.294], [4.568, 9.821, 10.914], [1.386, 7.453, 11.291], [1.226, 7.245, 8.365], [0.24, 4.218, 8.35], [3.634, 5.538, 13.332], [5.361, 7.169, 6.848], [0.87, 9.965, 8.188], [9.397, 2.346, 5.243], [10.354, 6.983, 13.847], [0.625, 1.162, 10.152], [4.699, 8.564, 6.462], [8.617, 2.008, 11.385], [9.644, 3.925, 5.644], [10.428, 0.563, 8.864], [4.558, 7.108, 11.398], [9.071, 10.318, 9.236], [4.219, 6.012, 6.781], [7.773, 5.666, 7.876], [6.551, 6.678, 5.856], [1.536, 2.058, 11.17], [7.449, 0.524, 13.412], [10.021, 3.688, 9.679], [0.819, 9.331, 6.688], [8.783, 4.637, 11.74], [2.749, 7.837, 8.203], [1.814, 3.294, 6.123], [8.035, 7.93, 9.55], [2.375, 1.211, 12.2], [4.75, 8.887, 13.309], [7.594, 7.014, 12.481], [3.725, 5.692, 11.743], [6.019, 4.172, 6.511], [0.948, 5.666, 8.461], [7.87, 9.51, 9.858], [6.514, 10.248, 9.352], [9.992, 1.498, 7.61], [0.182, 7.499, 12.354], [1.41, 1.772, 5.712], [3.986, 3.262, 9.866], [2.364, 9.515, 6.238], [7.235, 5.285, 6.366], [6.564, 4.735, 13.069], [4.805, 1.816, 9.858], [0.778, 7.805, 9.842], [9.556, 3.357, 11.201], [7.428, 5.522, 11.925], [4.112, 3.984, 8.428], [5.928, 7.349, 8.376], [10.37, 1.303, 6.029], [6.892, 5.672, 10.365], [0.455, 3.028, 11.976], [1.483, 3.366, 7.721], [8.047, 9.775, 11.476], [2.447, 8.578, 11.913], [8.271, 2.954, 14.946], [4.372, 4.404, 10.981], [8.346, 4.826, 5.25], [10.115, 4.115, 17.644], [3.201, 5.13, 21.665], [10.2, -0.121, 21.662], [8.469, 1.261, 19.884], [6.7, 7.657, 21.475], [5.932, 9.836, 15.413], [3.098, 1.456, 17.559], [3.352, 7.787, 19.329], [4.947, 6.434, 19.865], [1.461, 1.216, 19.764], [5.166, 8.84, 19.028], [10.201, 3.656, 23.051], [0.981, 10.004, 16.037], [8.449, 2.362, 23.422], [6.675, 6.487, 17.889], [1.451, 0.992, 21.945], [4.894, 1.221, 19.71], [4.95, 7.614, 23.43], [3.201, 3.654, 23.048], [9.162, 7.966, 14.503], [4.952, 0.991, 21.945], [9.993, 6.899, 17.571], [2.716, 9.436, 18.483], [5.022, 3.748, 19.598], [3.199, 2.403, 21.461], [6.686, 4.281, 14.982], [6.682, 3.879, 17.686], [1.454, 4.802, 23.482], [3.201, -0.124, 21.659], [8.451, 6.248, 21.962], [1.45, 2.362, 23.416], [8.149, 5.317, 15.943], [10.032, 7.748, 19.401], [8.451, 10.058, 23.479], [10.202, 5.132, 21.669], [6.668, 7.653, 19.438], [10.2, 8.911, 23.057], [1.421, 0.322, 17.818], [1.414, 6.874, 19.717], [4.951, 2.361, 23.417], [10.193, 2.407, 21.464], [8.334, 5.17, 17.868], [4.951, 4.801, 23.48], [10.173, 8.539, 16.192], [10.192, 7.658, 21.476], [8.448, 7.615, 23.437], [1.335, 2.252, 15.131], [6.699, 2.405, 21.462], [8.507, 6.427, 19.804], [8.45, 0.995, 21.947], [6.673, 2.56, 19.306], [4.953, 6.243, 21.958], [6.702, 3.654, 23.05], [-0.028, 9.38, 18.338], [8.217, 8.932, 19.309], [8.4, 3.739, 19.489], [8.642, 0.075, 18.239], [3.201, 8.91, 23.054], [6.703, 5.13, 21.667], [1.452, 10.057, 23.476], [10.196, 2.784, 19.356], [4.95, 10.057, 23.477], [1.448, 7.615, 23.429], [8.453, 4.803, 23.483], [5.018, 5.145, 17.994], [3.259, 2.617, 19.35], [6.701, 8.909, 23.056], [1.472, 3.758, 19.554], [1.451, 6.244, 21.959], [6.702, -0.123, 21.662], [3.198, 7.655, 21.474], [8.622, 9.866, 16.36], [4.994, 5.191, 15.935], [1.52, 5.248, 17.926], [10.292, 3.829, 15.244], [3.196, 6.502, 15.204], [4.742, -0.099, 17.618], [7.304, 8.755, 13.525], [3.775, 8.59, 15.803], [7.223, 1.194, 15.432], [10.008, 0.303, 13.001], [5.559, 2.61, 15.317], [2.444, 2.958, 10.192], [1.877, 4.834, 15.846], [1.008, 7.506, 14.94], [3.383, 3.914, 17.769], [3.335, 2.967, 15.645], [3.603, 0.499, 14.78], [3.386, 6.575, 17.774], [6.858, 1.03, 17.808], [1.432, 0.48, 13.954], [10.134, 1.432, 17.837]]}, "run_times": ["melt and quench of 2 cells with the learned potential PET-MAD, 64 runs (164 atoms): 2,762 to 4,802 s each on 4 vCPUs (AMD EPYC, Intel Xeon).", "r²SCAN relaxation in VASP, 128 runs (164 atoms): 996 to 7,577 s each on 16 vCPUs (AMD EPYC, Intel Xeon).", "HSE06 single point in VASP, 4 runs (164 atoms): 1,537 to 2,194 s each on 16 vCPUs (AMD EPYC, Intel Xeon)."]}